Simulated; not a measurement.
{"formula": "Na3Nd2PaTe6", "space_group": "C2/m", "property": "relaxed structure and formation energy", "method": {"name": "r²SCAN+rVV10", "program": "our DFT code", "known_error": "On compounds of Pa to Cm in our tests, with or without rVV10, it missed over 50 measured formation enthalpies by 0.07 to 0.08 eV per atom and 147 volumes by 2.2% on average. Its competing phases and elements may have used any of our builds. Put on one zero, their energies agreed within 0.13 meV per atom in nine of ten, but about one magnetic run in fifty ended in another state."}, "notes": ["A learned potential took the relaxation's first steps, and DFT finished it. No distortion of lower symmetry was looked for, except any that an order of spins or orbitals brings, so the crystal may be unstable against one.", "The hull is built from a list of measured and predicted phases of these elements, in the same method. Most of those were relaxed by a learned potential and then loosely by DFT, which in a few left the potential's cell as it was.", "The states at the Fermi level are averaged over about 0.1 eV.", "A label such as Na1 counts that element's sites, in the structure's order.", "The formation energy is relative to bcc Na, double hcp Nd, tetragonal Pa and trigonal Te.", "Our list of phases has no other structure of this formula, so none was compared.", "Few compounds of Pa have been made, so a missing competing phase is likelier than usual.", "Nd is calculated as trivalent, with its 4f electrons held in the core, so their moment and levels are left out. Its PAW file is pslibrary's, regenerated with an added f projector that was set by agreement with VASP.", "Holding 4f in the core leaves false steps in formation energy from one lanthanide to the next. The energy above the hull mostly cancels these steps. A frozen 4f shell overstates the lanthanides' contraction.", "A partly filled 5f shell has several states in r²SCAN, and a calculation can end in one that is up to 0.1 eV per atom above the lowest, with another gap and another ranking of the magnetic orders. In our tests, r²SCAN's volumes for metals with moments on uranium, plutonium or americium ran from 6% too small to 15% too large.", "Protactinium has no stable isotope, so this crystal is radioactive.", "DFT can miss strong correlation in the 5f bands of protactinium, so the real states at the Fermi level may be quite different.", "In our tests on compounds of Th, Pa and U, spin–orbit coupling's change in the formation energy was up to 0.08 eV per atom more positive in VASP than in our DFT code.", "Its values with spin–orbit coupling are our DFT code's without it, plus the changes that VASP finds in r²SCAN, since our DFT code can't add it with our PAW files that hold 4f electrons in the core.", "r²SCAN+rVV10 can give a metal moments that are too large, or that the real one lacks, and can choose the wrong order."], "caution": "Some of these results are doubtful; see the notes after them.", "structure": {"cell": {"a": 7.755, "b": 13.44, "c": 7.894, "beta": 109.13}, "sites": [["Na", "2a", 0, 0, 0], ["Na", "4g", 0, 0.3315, 0], ["Nd", "4h", 0, 0.1661, 0.5], ["Pa", "2d", 0, 0.5, 0.5], ["Te", "4i", 0.2531, 0, 0.7442], ["Te", "8j", 0.2456, 0.3355, 0.7443]], "relaxed_in": "r²SCAN+rVV10", "before_relaxation": {"source": "a calculated one from the Alexandria database", "space_group": "C2/m", "cell": {"a": 7.761, "b": 13.442, "c": 8.057, "beta": 108.74}, "sites": [["Na", "2a", 0, 0, 0], ["Na", "4g", 0, 0.3304, 0], ["Nd", "4h", 0, 0.1662, 0.5], ["Pa", "2d", 0, 0.5, 0.5], ["Te", "4i", 0.2548, 0, 0.7402], ["Te", "8j", 0.2428, 0.337, 0.7401]]}}, "values": {"formation_energy_eV_per_atom": -1.398, "energy_above_hull_meV_per_atom": 15, "band_gap_eV": 0.0, "states_at_fermi_level_per_eV_per_atom": 0.51, "unenhanced_sommerfeld_coefficient_mJ_per_K2_per_mol_of_atoms": 1.21, "density_g_per_cm3": 5.79, "volume_Å3_per_atom": 32.39, "magnetic_order_without_4f_moments": "ferromagnetic", "kind_of_order_is_decided_in_this_method": false, "net_moment_without_4f_moments_μB_per_formula_unit": 1.77, "formation_energy_with_spin_orbit_eV_per_atom": -1.372, "band_gap_with_spin_orbit_eV": 0.0, "states_at_fermi_level_with_spin_orbit_per_eV_per_atom": 0.62, "dimensions_of_bonding": 3, "is_polar": false, "nearest_neighbours_Å": {"Pa–Te": 3.13, "Nd–Te": 3.17, "Na–Te": 3.2}, "neighbours": {"Na1": "6 Te (4 at 3.20 and 2 at 3.24 Å) [NaTe₆ octahedron]", "Na2": "6 Te (2 at 3.20, 2 at 3.21 and 2 at 3.22 Å) [NaTe₆ octahedron]", "Nd": "6 Te (2 at 3.17 and 4 at 3.18 Å) [NdTe₆ octahedron]", "Pa": "6 Te at 3.13 Å [PaTe₆ octahedron]", "Te1": "1 Pa at 3.13 Å, 2 Nd at 3.17 Å and 3 Na (2 at 3.21 and 1 at 3.24 Å)", "Te2": "1 Pa at 3.13 Å, 2 Nd at 3.18 Å and 3 Na (2 at 3.20 and 1 at 3.22 Å)"}, "lowest_mixture_of_other_formulas": [{"formula": "NaNdTe2", "space_group": "R-3m", "share_of_atoms": 0.667, "formation_energy_eV_per_atom": -1.579, "structure_is_by_analogy": true}, {"formula": "Na2PaTe3", "space_group": "C2/m", "share_of_atoms": 0.25, "formation_energy_eV_per_atom": -1.164, "structure_is_from": "Alexandria"}, {"formula": "Pa7Te12", "space_group": "P-6", "share_of_atoms": 0.062, "formation_energy_eV_per_atom": -1.039, "structure_is_by_analogy": true}, {"formula": "Pa7Te", "space_group": "Fm-3m", "share_of_atoms": 0.022, "formation_energy_eV_per_atom": -0.245, "structure_is_from": "Alexandria"}], "energy_above_that_mixture_meV_per_atom": 15}, "notes_on_the_results": {"notes": ["The values with spin–orbit coupling rest on a further run, with no atom moved and the spins started along c. All the others leave it out. With Pa to Cm we haven't tested the coupling's effect on the formation energy against measurement, and it can differ much between functionals and between programs. The coupling's change in the states at the Fermi level is from a coarse mesh of k-points, which in our tests left it up to 0.06 per eV per atom off.", "Through its 6 Te, each Na shares edges with 6 Na, 4 Nd and 2 Pa, and corners with 4 Nd and 2 Pa. Through its 6 Te, Nd shares edges with 6 Na, 3 Nd and 3 Pa, and corners with 6 Na. Through its 6 Te, Pa shares edges with 6 Na and 6 Nd, and corners with 6 Na.", "The moments on protactinium are the spins alone, without the orbital moment, which opposes the spin and is usually as large or larger. The real moments on protactinium, and their order, may be quite different, and in many such metals they vanish.", "The magnetic order is undecided, since the lowest states are too close to rank with confidence.", "Spin–orbit coupling takes its largest spin moment from 1.41 to 0.97 μB, as VASP has it in r²SCAN."]}, "run_times": {"relaxation_and_ground_state": ["The learned potential PET-OMat, first guess at the structure, which DFT may not use (12 atoms): 9 s on 4 vCPUs (Intel Xeon).", "Our DFT code, r²SCAN+rVV10 single point (12 atoms, 3×3×3 k-mesh, spin-polarised): 14 s on 4 vCPUs (AMD EPYC).", "Our DFT code, r²SCAN+rVV10 single point, 8 runs: from 11 s (12 atoms, 100 k-points, light settings) to 6.3 min (24 atoms, 147 k-points, spin-polarised) on 16 vCPUs, summing to 15 min.", "Our DFT code, r²SCAN+rVV10 relaxation, with its SCF unconverged (12 atoms, 108 k-points, spin-polarised): 5.0 min on 16 vCPUs (AMD EPYC).", "Our DFT code, r²SCAN+rVV10 relaxation (12 atoms, 108 k-points, spin-polarised, 6 steps): 38 min on 32 vCPUs (AMD EPYC).", "Our DFT code, r²SCAN+rVV10 single point, 8 runs (spin-polarised): from 18 s (12 atoms, 96 k-points, light settings) to 5.2 min (12 atoms, 252 k-points) on 16 vCPUs, summing to 11 min.", "Our DFT code, r²SCAN+rVV10 relaxation (24 atoms, 72 k-points, spin-polarised, 5 steps): 70 s on 16 vCPUs (AMD EPYC).", "Our DFT code, r²SCAN+rVV10 single point with band energies, 3 runs (12 atoms, 294 k-points, spin-polarised): from 98 s (bands at 92 k-points) to 5.7 min (bands at 34 k-points) on 16 vCPUs, summing to 13 min."]}}